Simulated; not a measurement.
{"property": "how strain changes a point defect's energies", "host": "bcc Mo", "formula": "Mo", "defect": "Pt on a site of Mo", "symbol": "Pt_Mo", "method": "Plane-wave PAW DFT, in a supercell of 128 sites with 6×6×6 k-points, Methfessel–Paxton smearing of 0.2 eV and the defect's own symmetry, at 0 K and without vibrations, dispersion or spin–orbit coupling. It started on that site and was rattled and relaxed, and no other site was searched. PBEsol relaxed the atoms to 0.005 eV/Å without strain, and to 0.01 at each strain of the series. r²SCAN and RPBE each moved the atoms again, without strain. Each method has its own lattice and elastic constants, and its cutoff's middle is 390 eV in PBEsol, 570 eV in r²SCAN and 390 eV in RPBE. Each relaxed cell was searched for lower electronic states of that symmetry. A strained one starts from the unstrained structure and magnetic order, so another form may come lower under strain. Dipoles come from the stress less the perfect supercell's, averaged over the defect's own symmetry.", "known_error": "On about 4×4×4 k-points the main method (PBEsol, or RPBE in Fe, Co and Ni) missed 63 measured volumes of solutes and vacancies in elemental metals by just over 25% of their mean size on average, with every clear sign right, which narrowly fails a mark that was set beforehand. It was worst in iron and for both vacancies that were checked, whose contractions came out about twice the measured ones. No compound was checked. The series' departures from straight lines depend on the k-mesh, and are unsure.", "definitions": "Strain and stress are positive in tension. The conventional cell's a lies along x and its b in the plane of x and y, and tensors are listed as xx, yy, zz, yz, xz and xy. The elastic dipole is minus the formation energy's slope in the strain, with the atoms' chemical potentials fixed. The relaxation volume is that energy's slope in the pressure, where 1 Å³ is 6.24 meV/GPa. It's the crystal's change of volume at a fixed number of sites. An atom's listed neighbours are only its nearest, and may leave out bonds that are over about a tenth longer. Under biaxial strain the crystal is a film on the named plane with a free face, and under uniaxial stress a bar along the named direction with free sides, both by linear elasticity.", "notes": [], "host_crystal": {"space_group": "Im-3m", "a_b_c_Å": {"PBEsol": [3.13, 3.13, 3.13], "r²SCAN": [3.151, 3.151, 3.151], "RPBE": [3.175, 3.175, 3.175]}, "volume_per_atom_Å3": {"PBEsol": 15.33, "r²SCAN": 15.64, "RPBE": 16.0}, "bulk_modulus_GPa": {"PBEsol": 280, "r²SCAN": 272, "RPBE": 249}, "elastic_constants_in_PBEsol_GPa": {"C11": 498, "C12": 171, "C44": 106}}, "structure_in_PBEsol": {"point_group_within_0.04_Å": "m-3m", "in_words": "One Pt has 8 Mo at 2.77 Å and 6 Mo at 3.07 Å, and lies on a site of Mo, which in the perfect crystal has 8 neighbours at a mean 2.71 Å.", "nearest_atoms_Å": ["Pt 0.00 0.00 0.00", "Mo 1.60 1.60 -1.60", "Mo -1.60 -1.60 -1.60", "Mo -1.60 -1.60 1.60", "Mo -1.60 1.60 -1.60", "Mo 1.60 1.60 1.60", "Mo 1.60 -1.60 -1.60", "Mo 1.60 -1.60 1.60", "Mo -1.60 1.60 1.60", "Mo 3.07 0.00 0.00", "Mo -3.07 0.00 0.00", "Mo 0.00 3.07 0.00", "Mo 0.00 0.00 3.07", "Mo 0.00 -3.07 0.00", "Mo 0.00 0.00 -3.07"]}, "Bader_charges_and_volumes_in_PBEsol": "Pt -1.23 e and 18.9 Å³", "elastic_dipole_eV": {"PBEsol": [-0.5, -0.5, -0.5, 0.0, 0.0, 0.0], "r²SCAN": [-0.7, -0.7, -0.7, 0.0, 0.0, 0.0], "RPBE": [-0.1, -0.1, -0.1, 0.0, 0.0, 0.0]}, "relaxation_volume_Å3": {"PBEsol": -0.3, "r²SCAN": -0.4, "RPBE": -0.1}, "slopes_of_the_formation_energy": {"meV_per_%_of_biaxial_strain": {"(1 1 0)": {"PBEsol": 6, "r²SCAN": 8, "RPBE": 1}}, "meV_per_%_of_strain_under_uniaxial_stress": {"[1 0 0]": {"PBEsol": 3, "r²SCAN": 4, "RPBE": 0}}}, "agreement_of_the_methods": "Each of the defect's volumes and slopes has 3 methods. Of the 1 that aren't close to zero, they agree on every sign, and their range is a median 89% of the largest size.", "series_in_PBEsol": {"hydrostatic_pressure": {"volume_change_%": [-1.5, 0.0, 1.5], "pressure_GPa": [4.34, 0.0, -4.06], "defect": {"change_in_formation_energy_meV": [-9, 0, 8], "mean_distance_from_Pt_to_its_14_nearest_Mo_Å": [2.884, 2.899, 2.913]}}, "biaxial_strain_on_(1 1 0)": {"strain_%": [-2.0, -1.0, 0.0, 1.0, 2.0], "stress_GPa": [-10.17, -4.84, 0.0, 4.36, 8.28], "volume_change_per_unit_strain": 1.09, "defect": {"change_in_formation_energy_meV": [-11, -6, 0, 5, 6], "mean_distance_from_Pt_to_its_14_nearest_Mo_Å": [2.878, 2.888, 2.899, 2.91, 2.921]}}, "uniaxial_stress_along_[1 0 0]": {"strain_%": [-1.0, 0.0, 1.0], "stress_GPa": [-4.2, 0.0, 4.0], "volume_change_per_unit_strain": 0.49, "defect": {"change_in_formation_energy_meV": [-9, 0, -4], "mean_distance_from_Pt_to_its_14_nearest_Mo_Å": [2.894, 2.899, 2.904]}}}, "run_times": ["PBEsol relaxation, in the DFT code (128 atoms): 53 s on 32 vCPUs (AMD EPYC).", "PBEsol relaxation and search for lower states of the perfect supercell, in the DFT code (128 atoms): 113 s on 32 vCPUs (AMD EPYC).", "PBEsol relaxation and search for lower states, in the DFT code (128 atoms): 477 s on 32 vCPUs (AMD EPYC).", "PBEsol relaxations and searches for lower states under strain of the perfect supercell, in the DFT code, 3 runs (128 atoms): 189 to 1,262 s each on 32 vCPUs (AMD EPYC).", "PBEsol relaxations and searches for lower states under strain, in the DFT code, 3 runs (128 atoms): 603 to 2,230 s each on 32 vCPUs (AMD EPYC).", "r²SCAN relaxation and search for lower states of the perfect supercell, in the DFT code (128 atoms): 117 s on 32 vCPUs (AMD EPYC).", "r²SCAN relaxation and search for lower states, in the DFT code (128 atoms): 661 s on 32 vCPUs (AMD EPYC).", "RPBE relaxation and search for lower states of the perfect supercell, in the DFT code (128 atoms): 63 s on 32 vCPUs (AMD EPYC).", "RPBE relaxation and search for lower states, in the DFT code (128 atoms): 303 s on 32 vCPUs (AMD EPYC)."]}